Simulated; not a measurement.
{"subject": "Segregation of Ti to the coincidence interface of Al(111) with Ti-terminated TiN(111)", "series": ["Guests at the coincidence interface of Al(111) with Ti-terminated TiN(111), in which the guest changes", "Ti at the interfaces of Al (fcc), in which the other material or the faces that meet changes"], "method": "Plane-wave PAW r²SCAN, at a cutoff of 510 eV, with no spin–orbit coupling, zero-point energy or entropy. The periodic cell has 161 sites and one guest for every 0.90 nm² of the interface, 10.2 Å from its images. Its size is fixed, and its second interface, whose atoms are held, is 13.9 Å away across the Al. The learned potential PET-MAD proposed forms at the interface from 24 starts. r²SCAN relaxed 7 of those forms, mostly the likeliest to be lowest. The perfect crystal, in a cell of 256 sites, was searched likewise. The starts had the guest both on sites and in holes, and an atom that it replaces goes to the perfect crystal. A guest beside a vacancy wasn't tried, and a large one may lie lower there. Nor was it tried on the sites of the TiN or inside that, where it may lie lower. Relaxations ran to 0.015 eV/Å, looser than the program's default, on 4 k-points with a Gaussian smearing of 0.25 eV. Each energy is a single point on 28 k-points, at a smearing of 0.15 eV, with a search for lower electronic states, extrapolated to no smearing. In those the program solves a few k-points and interpolates to the rest, which isn't its default, and the search's trials take a coarser mesh. The other cells' meshes are about as dense. The other methods are such single points on r²SCAN's lowest structures, scaled to their own volume of Al: PBEsol (480 eV, lengths × 1.0048) and RPBE (480 eV, lengths × 1.0177). Neighbours are an element's atoms up to 1.25 times as far as its nearest. A Bader charge is left out where the program warned that the basins are ill-defined. A segregation energy is a form's energy less that of the guest's lowest form in the perfect crystal, so a negative one means that the interface binds it. Whether the guest would dissolve or precipitate isn't tested.", "known_errors": "In our tests on 6 cases at interfaces, twice the area moved the lowest segregation energy by 0.04 eV on average (8% of the mean size, and at most 0.11 eV), and the change in the work of separation by 0.07 eV on average (8% of the mean size, and at most 0.18 eV). Harder searches on other potentials found a form over 0.05 eV lower, in the bulk or at the interface, in none of 20 random cases, and on the faces in 4 of 20. None of those tests had a compound wire or SiO2. ", "lab_check": "Too few measurements could be compared to pass or fail our segregation energies at interfaces. Against the only one, a loosely measured enthalpy at Al's interface with Al₂O₃, r²SCAN bound the guest too weakly, by 57% of the measured size.", "clean_interface": {"method": "r²SCAN", "surface_cells_of_wire_and_partner": [13, 12], "angle_between_their_shortest_lattice_vectors_deg": 16.1, "wire_strain_percent": 0, "partner_principal_strains_percent": [-1.7, -1.7], "wire_thickness_A": 13.9, "partner_thickness_A": 9.6, "wire_atoms_in_a_full_layer": 13, "wire_atoms_added_at_the_interface": -1, "wires_outer_layers": [{"atoms": 12, "spacing_from_the_partners_first_layer_A": 2.22}], "pairs_across_the_interface": {"Al-N": {"shortest_A": 3.73}, "Al-Ti": {"shortest_A": 2.75, "within_3.37_A": {"pairs_per_nm2": 40.1, "mean_A": 2.79}}}, "parted_face": "The faces keep the interface's own arrangement or number of atoms, so they aren't both perfect.", "work_of_adhesion_against_a_perfect_face_J_m2": 3.71, "work_of_parting_one_layer_within_the_wire_J_m2": 1.79, "found_by": "learned potentials' searches over translations and the number of the wire's atoms, with the lowest forms relaxed in r²SCAN. The orientation and termination were chosen, and the interface was kept sharp."}, "doubts": ["Some of these results are doubtful; see the notes after them."], "in_the_perfect_crystal": [{"form": "in place of Al", "r²SCAN": {"site_without_the_guest": {"neighbours": "12 Al at a mean 2.82 Å", "Voronoi_volume_A3": 15.9}, "guest_to_neighbours_A": {"Al": [2.8, 2.8, 2.8, 2.8, 2.8, 2.8, 2.8, 2.8, 2.8, 2.8, 2.81, 2.81]}, "guest_Voronoi_volume_A3": 15.6, "largest_move_of_the_host_A": 0.03, "guest_Bader_charge_e": 0.91, "guest_Hirshfeld_moment_muB": 0.0}, "PBEsol": {"guest_Hirshfeld_moment_muB": 0.0}, "RPBE": {"guest_Hirshfeld_moment_muB": 0.0}}], "at_the_interface": [{"form": "in place of Al, 3.5 Å from the plane", "such_places_per_nm2": 3.34, "r²SCAN": {"site_without_the_guest": {"neighbours": "12 Al at a mean 2.86 Å", "Voronoi_volume_A3": 16.5}, "guest_to_neighbours_A": {"Al": [2.74, 2.78, 2.79, 2.81, 2.81, 2.82, 2.83, 2.83, 2.85, 2.86, 2.89, 2.93]}, "guest_Voronoi_volume_A3": 15.9, "largest_move_of_the_host_A": 0.21, "guest_Hirshfeld_moment_muB": 0.0, "segregation_energy_eV": -0.25}, "PBEsol": {"guest_Hirshfeld_moment_muB": 0.0}, "RPBE": {"guest_Hirshfeld_moment_muB": 0.0}}, {"form": "in place of Al, 3.5 Å from the plane", "such_places_per_nm2": 3.34, "r²SCAN": {"site_without_the_guest": {"neighbours": "11 Al at a mean 2.82 Å", "Voronoi_volume_A3": 16.5}, "guest_to_neighbours_A": {"Al": [2.73, 2.76, 2.77, 2.79, 2.79, 2.8, 2.82, 2.84, 2.87, 2.88, 2.9, 3.2]}, "guest_Voronoi_volume_A3": 16.2, "largest_move_of_the_host_A": 0.26, "guest_Bader_charge_e": 0.89, "guest_Hirshfeld_moment_muB": 0.0, "segregation_energy_eV": -0.01}}, {"form": "in place of Al, 3.5 Å from the plane (the tightest site)", "such_places_per_nm2": 1.11, "r²SCAN": {"site_without_the_guest": {"neighbours": "12 Al at a mean 2.85 Å", "Voronoi_volume_A3": 16.3}, "guest_to_neighbours_A": {"Al": [2.78, 2.78, 2.79, 2.81, 2.81, 2.81, 2.82, 2.82, 2.82, 2.89, 2.89, 2.89]}, "guest_Voronoi_volume_A3": 15.9, "largest_move_of_the_host_A": 0.05, "guest_Bader_charge_e": 0.9, "guest_Hirshfeld_moment_muB": 0.0, "segregation_energy_eV": 0.07}}, {"form": "in place of Al, 3.5 Å from the plane", "such_places_per_nm2": 3.34, "r²SCAN": {"site_without_the_guest": {"neighbours": "11 Al at a mean 2.83 Å", "Voronoi_volume_A3": 16.5}, "guest_to_neighbours_A": {"Al": [2.7, 2.73, 2.77, 2.78, 2.81, 2.84, 2.85, 2.86, 2.87, 2.9, 2.9, 3.3]}, "guest_Voronoi_volume_A3": 16.3, "largest_move_of_the_host_A": 0.27, "guest_Hirshfeld_moment_muB": 0.0, "segregation_energy_eV": 0.16}}, {"form": "in place of Al, 3.6 Å from the plane", "such_places_per_nm2": 3.34, "r²SCAN": {"site_without_the_guest": {"neighbours": "10 Al at a mean 2.79 Å", "Voronoi_volume_A3": 16.5}, "guest_off_that_site_A": 0.49, "guest_to_neighbours_A": {"Al": [2.68, 2.71, 2.72, 2.76, 2.8, 2.82, 2.83, 2.89, 2.9, 2.91, 3.04, 3.13]}, "guest_Voronoi_volume_A3": 16.2, "largest_move_of_the_host_A": 0.43, "guest_Hirshfeld_moment_muB": 0.0, "segregation_energy_eV": 0.3}}, {"form": "in place of Al, 1.1 Å from the plane", "such_places_per_nm2": 3.34, "r²SCAN": {"site_without_the_guest": {"neighbours": "9 Al at a mean 2.92 Å and 3 Ti at a mean 2.81 Å", "Voronoi_volume_A3": 17.0}, "guest_to_neighbours_A": {"Al": [2.71, 2.78, 2.85, 2.87, 2.89, 2.9, 2.9, 2.91, 3.04], "Ti": [2.87, 2.94, 2.94]}, "guest_Voronoi_volume_A3": 16.9, "largest_move_of_the_host_A": 0.1, "guest_Hirshfeld_moment_muB": 0.0, "segregation_energy_eV": 0.67}}, {"form": "in place of Al, 1.1 Å from the plane (the roomiest site)", "such_places_per_nm2": 3.34, "r²SCAN": {"site_without_the_guest": {"neighbours": "7 Al at a mean 2.89 Å and 3 Ti at a mean 2.78 Å", "Voronoi_volume_A3": 17.5}, "guest_to_neighbours_A": {"Al": [2.64, 2.76, 2.86, 2.9, 2.93, 2.99, 3.01, 3.06, 3.19], "Ti": [2.84, 2.93, 3.04]}, "guest_Voronoi_volume_A3": 17.4, "largest_move_of_the_host_A": 0.29, "guest_Hirshfeld_moment_muB": 0.0, "segregation_energy_eV": 0.99}}], "lowest_form": {"segregation_energy_eV": {"r²SCAN": -0.25, "PBEsol": -0.2, "RPBE": -0.19}, "agreement": "The methods agree on the sign. In r²SCAN, PBEsol and RPBE the interface binds the guest. They span 0.06 eV, or 24% of the largest."}, "cohesion": {"method": "The cell is parted between its two materials by 13 Å of vacuum, with a dipole correction, and relaxed. The change in the work of separation is the guest's energy on the faces less that in its lowest form at the interface (Rice and Wang's measure), so a positive one strengthens it and a negative one embrittles it. This is ideal brittle parting, with no plasticity, and it matters only as far as the guest gathers there. r²SCAN relaxed 5 of the potential's forms on the faces. Some places that would also draw an added Al atom out of the perfect crystal aren't counted for an added guest. The two materials stay joined at the cell's second interface.", "lab_check": "This sort missed its lab check, of the sign of a guest's effect on adhesion. With the guest in the lowest form that counted on either face, r²SCAN (in some cases r²SCAN+rVV10) had the right sign in 12 of 13 cases where it lowers a measured adhesion, and in 6 of 11 where it raises one (3 of 11 before we found values on oxides' faces unsound, and stopped counting them). With the guest kept on the wire's face those were 9 of 13 and 9 of 11. Most of the measurements are loose, and a bare face can be far more reactive than a real one.", "doubts": ["Some of these results are doubtful; see the notes after them."], "with_the_guest_on_the_face_of_the_wire": {"form": "in place of Al, 2.3 Å beneath the outermost plane of the face of Al", "r²SCAN": {"site_without_the_guest": {"neighbours": "12 Al at a mean 2.83 Å", "Voronoi_volume_A3": 16.0}, "guest_to_neighbours_A": {"Al": [2.79, 2.79, 2.79, 2.8, 2.81, 2.81, 2.81, 2.81, 2.81, 2.82, 2.83, 2.86]}, "guest_Voronoi_volume_A3": 15.7, "largest_move_of_the_host_A": 0.09, "guest_Bader_charge_e": 0.92, "guest_Hirshfeld_moment_muB": 0.01, "change_in_work_function_eV": 0.02, "segregation_energy_eV": -0.06}, "PBEsol": {"guest_Hirshfeld_moment_muB": 0.0}, "RPBE": {"guest_Hirshfeld_moment_muB": 0.0}, "change_in_work_of_separation_eV_per_guest": {"r²SCAN": 0.19, "PBEsol": 0.23, "RPBE": 0.23}, "at_this_coverage": {"r²SCAN": {"J_m2": 0.03, "percent_of_the_clean_work": 0.8}}, "agreement": "The methods agree on the sign. In r²SCAN, PBEsol and RPBE it raises the work of separation of the interface. They span 0.04 eV, or 17% of the largest."}, "with_the_guest_on_the_face_of_the_other_material": {"form": "added, 2.1 Å beyond the outermost plane of the face of TiN", "r²SCAN": {"guest_to_neighbours_A": {"Ti": [2.68, 2.68, 2.68], "N": [3.67, 3.67, 3.67]}, "largest_move_of_the_host_A": 0.06, "guest_Bader_charge_e": -0.03, "guest_Hirshfeld_moment_muB": 1.95, "change_in_work_function_eV": -0.91, "segregation_energy_eV": 1.7}, "PBEsol": {"guest_Hirshfeld_moment_muB": 1.64}, "RPBE": {"guest_Hirshfeld_moment_muB": 1.78}, "change_in_work_of_separation_eV_per_guest": {"r²SCAN": 1.95, "PBEsol": 2.29, "RPBE": 1.98}, "at_this_coverage": {"r²SCAN": {"J_m2": 0.35, "percent_of_the_clean_work": 8.5}}, "agreement": "The methods agree on the sign. In r²SCAN, PBEsol and RPBE it raises the work of this parting, which isn't the easiest. They span 0.34 eV, or 15% of the largest."}, "notes_on_the_results": {"doubts": ["Relaxed again without the guest, the host of the form on the Al ends in another form, 1.62 eV below the clean parted cell in r²SCAN. The guest's energies there count from that host. If it takes that form only once the guest has gone, they're too high by as much.", "In r²SCAN, PBEsol and RPBE, on the faces, the cell without the guest is magnetic, and the guest can change its moments.", "The clean Al parts more easily within itself, so this isn't where the joint would break, and its own atoms may also gain by staying on the other face.", "So its faces are metastable, and the value of a guest that disturbs them is unsure by up to about 1.6 eV."]}}, "structure": {"about": "The lowest form at the interface, relaxed in r²SCAN, in Å, from the guest outwards. The interface is normal to z.", "cell": [[9.887, 2.446, 0.0], [-7.062, 7.339, 0.0], [0.0, 0.0, 23.501]], "atoms": "Ti 0.00 0.00 0.00; Al -1.34 2.39 -0.06; Al 1.12 -1.03 2.33; Al -1.35 0.73 -2.33; Al -1.41 -2.43 -0.11; Al 1.45 0.73 -2.29; Al 1.49 2.39 -0.02; Al -2.83 -0.05 -0.09; Al 2.82 -0.13 0.00; Al 1.42 -2.47 -0.03; Al 0.06 -1.67 -2.32; Al -1.68 -0.30 2.33; Al 0.28 1.77 2.32; Al 0.06 3.18 -2.38; Al -2.80 -1.71 -2.42; Al -1.00 -3.18 2.38; Al 2.88 -1.74 -2.38; Al 3.25 1.10 2.36; Al -2.55 2.68 2.36; Ti -0.10 0.19 4.59; Al -2.77 3.15 -2.39; Al -4.21 2.37 -0.02; Al -4.20 0.72 -2.38; Al 0.08 1.51 -4.65; Al 1.78 -3.90 2.35; Al 2.87 3.19 -2.35; Al 3.90 -1.76 2.37; Al 4.24 0.71 -2.38; Al -1.33 -0.92 -4.65; Al -1.33 -4.13 -2.40; Al 1.48 -0.93 -4.66; Al 1.48 -4.15 -2.36; Al -3.80 -2.22 2.39; Al 4.30 -2.58 -0.12; Al 2.43 3.83 2.36; Al -4.51 0.62 2.34; Ti 0.61 -2.66 4.57; Ti 2.72 -0.60 4.57; Ti -2.21 -1.85 4.58; Ti 2.00 2.23 4.57; Ti -2.92 1.01 4.57; Ti -0.82 3.04 4.57; Al -5.63 -0.09 -0.04; Al -2.74 1.50 -4.70; Al 5.65 -0.10 -0.18; Al 2.88 1.51 -4.68; Al 0.09 -3.36 -4.69; N -0.57 -1.44 5.75; N 1.54 0.61 5.75; N -1.28 1.42 5.74; Al -1.33 3.94 -4.69; Al 1.50 3.96 -4.67; Al -4.19 -0.94 -4.69; Al -2.76 -3.37 -4.68; Al 4.28 -0.94 -4.69; Al 5.69 -1.73 -2.43; Al 2.90 -3.38 -4.71; N 2.25 -2.24 5.74; Ti 3.42 -3.46 4.59; N -3.39 -0.62 5.74; Ti -1.53 -4.71 4.59; N 0.83 3.45 5.74; Ti -5.04 -1.02 4.59; Al 0.09 -0.13 -6.98; Ti 1.07 -1.03 6.96; N 0.13 -4.29 5.74; Ti -1.75 -0.21 6.96; Ti 0.36 1.83 6.96; N 4.37 -0.21 5.74; N -2.69 -3.47 5.75; Ti 5.55 -1.43 4.58; N -4.11 2.23 5.73; Al -7.01 2.45 -0.05; Al -5.58 1.51 -4.69; Al -1.28 2.29 -7.01; Al -2.74 -0.16 -6.98; Al 1.53 2.29 -6.98; Al -1.34 -2.55 -6.94; Al 7.14 -2.49 -0.19; Al 2.89 -0.17 -6.99; Al 6.67 -2.69 2.39; Ti -5.76 1.82 4.57; Al 1.48 -2.57 -7.01; Ti -1.05 -3.07 6.96; Ti 3.19 1.01 6.96; Ti -2.46 2.65 6.95; Ti 1.77 -3.88 6.95; Ti 3.89 -1.83 6.96; N -0.11 0.20 8.23; N 5.07 -3.06 5.74; Ti -3.87 -2.25 6.96; Ti -4.58 0.61 6.95; Al -4.14 2.29 -6.99; N -6.23 0.20 5.74; Al 4.34 -2.61 -7.00; N 0.60 -2.66 8.22; N 2.72 -0.61 8.23; N -2.22 -1.84 8.23; N 2.00 2.24 8.23; N -2.93 1.01 8.21; N -0.82 3.05 8.22; Al -5.57 -0.18 -6.99; Al 5.71 -0.19 -6.94; Al -0.14 -1.58 -9.34; Al -1.38 0.77 -9.35; Al 1.53 0.61 -9.37; N 3.42 -3.47 8.21; N -1.53 -4.70 8.22; Ti -0.57 -1.44 9.49; Ti 1.54 0.61 9.49; Ti -1.29 1.42 9.49; N -5.05 -1.02 8.22; Al -3.00 -1.85 -9.19; Al 0.48 3.16 -9.34; Al 2.86 -1.99 -9.35; Ti 2.24 -2.24 9.49; N 5.54 -1.43 8.22; Ti 6.71 -2.66 6.96; Al -1.16 -4.02 -9.19; Ti -3.40 -0.62 9.49; Al -6.95 2.31 -6.97; Ti 0.82 3.46 9.49; Al -2.68 3.01 -9.32; N -5.76 1.83 8.21; Al -4.17 0.61 -9.32; Ti -7.41 1.42 6.95; Al 4.27 0.25 -9.34; Al 3.12 3.05 -9.35; Al 7.21 -2.61 -6.93; Ti 0.12 -4.29 9.49; Ti 4.37 -0.19 9.49; Ti -2.70 -3.47 9.50; Ti -4.11 2.24 9.48; N 1.07 -1.04 10.71; N -1.74 -0.20 10.70; N 0.33 1.84 10.71; Al 5.93 -2.08 -9.19; Ti 5.07 -3.05 9.49; N -1.04 -3.10 10.72; N 3.20 1.04 10.71; Al -5.50 3.10 -9.32; N -2.49 2.66 10.67; Ti -6.24 0.20 9.49; N 1.77 -3.90 10.67; N 3.88 -1.82 10.70; N -3.85 -2.21 10.72; N -4.56 0.62 10.67; Ti -0.08 0.19 -11.63; Ti 0.62 -2.71 -11.61; Ti 2.71 -0.58 -11.63; Ti -2.14 -1.83 -11.65; Ti 1.97 2.22 -11.63; Ti -0.88 3.06 -11.61; Ti -2.90 1.05 -11.65; Ti 3.37 -3.45 -11.65; Ti -5.02 -0.97 -11.61; N 6.68 -2.64 10.72; Ti 5.49 -1.35 -11.65; N -7.42 1.41 10.70; Ti -5.75 1.78 -11.65; Ti 8.32 -2.32 -11.65"}, "notes_on_the_results": {"doubts": ["In our tests transition metals in aluminium still felt their images in cells of this size, so the values may be off by about 0.1 eV, which can be all of a weak binding."]}, "run_times": ["relaxations with the learned potential PET-MAD, which propose the guest's sites, 3 runs (161 to 256 atoms): 312 to 420 s each on 16 vCPUs (AMD EPYC, Intel Xeon).", "r²SCAN relaxation, 13 runs (161 to 257 atoms): 116 to 393 s each on 8 vCPUs (AMD EPYC, Intel Xeon).", "r²SCAN single point, with a search for lower electronic states, in the DFT code, 2 runs (256 atoms): 197 to 291 s each on 32 vCPUs (AMD EPYC, Intel Xeon).", "PBEsol stresses of the perfect crystal, for its lattice, in the DFT code (1 atoms): 4 s on 16 vCPUs (AMD EPYC).", "PBEsol single point, with a search for lower electronic states, in the DFT code, 6 runs (161 to 256 atoms): 21 to 85 s each on one H100.", "RPBE stresses of the perfect crystal, for its lattice, in the DFT code (1 atoms): 4 s on 16 vCPUs (AMD EPYC).", "RPBE single point, with a search for lower electronic states, in the DFT code, 6 runs (161 to 256 atoms): 18 to 97 s each on one H100.", "r²SCAN single point, with a search for lower electronic states, in the DFT code, 2 runs (161 atoms): 36 to 109 s each on one H200.", "r²SCAN single point, with a search for lower electronic states, in the DFT code, 7 runs (161 atoms): 547 to 1,246 s each on 16 vCPUs (AMD EPYC, Intel Xeon).", "PBEsol single point, with a search for lower electronic states, in the DFT code, 2 runs (161 atoms): 537 to 695 s each on 16 vCPUs (Intel Xeon).", "RPBE single point, with a search for lower electronic states, in the DFT code, 2 runs (161 atoms): 276 to 531 s each on 16 vCPUs (Intel Xeon).", "r²SCAN relaxation, in which at least one calculation stopped for want of memory: 230 s on 8 vCPUs (AMD EPYC).", "r²SCAN relaxation (161 atoms): 27 s on one H200.", "r²SCAN relaxation, 10 runs (161 to 162 atoms): 17 to 38 s each on one H100.", "r²SCAN single point, with a search for lower electronic states, in the DFT code, 4 runs (161 to 162 atoms): 118 to 223 s each on one H100."]}